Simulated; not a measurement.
{"formula": "Ga3AlO6", "space_group": "P-1", "property": "Seebeck coefficient against doping and temperature", "of": {"carriers": "holes"}, "method": {"name": "Boltzmann equation at a constant relaxation time, on r²SCAN's bands with spin–orbit coupling", "program": "The DFT code and BoltzTraP2 26.3.1"}, "notes": ["BoltzTraP2 interpolated the bands from 367 k-points that symmetry leaves distinct, and misses further points near the edges by about 1 meV.", "Each mass is that of one parabolic band with as many holes and the same conductivity or Seebeck coefficient.", "The values without an axis are for grains of all orientations side by side. In so low a symmetry the axes are the conductivity's principal ones, which are found anew at each doping and temperature.", "While one sign of carrier conducts, the coefficient depends on how the relaxation time changes with energy, and not on its length. The second set of values has scattering in proportion to the density of states, which in doped crystals missed measurements by more, nearly always falling short, and sometimes had the wrong sign.", "Doping only moves the Fermi level in the static crystal's bands, which is crude at 10²¹ per cm³. Phonon drag and polarons are left out, and whether the crystal can be so doped or so heated isn't calculated.", "The remaining notes are on the crystal's structure and ground state.", "The gap in r²SCAN is typically 20 to 30% too narrow, by our tests."], "caution": "Some of these results are doubtful; see the notes after them.", "values": {"net_doping_per_cm3": [1e+18, 1e+19, 1e+20, 1e+21], "seebeck_coefficient_microvolt_per_K": {"300 K": [738, 540, 344, 159], "600 K": [807, 609, 410, 213], "900 K": [838, 639, 441, 242]}, "seebeck_coefficient_with_scattering_by_density_of_states_microvolt_per_K": {"300 K": [674, 476, 280, 102], "600 K": [770, 571, 374, 186], "900 K": [823, 624, 427, 234]}, "seebeck_coefficient_by_axis_microvolt_per_K": {"best conducting": {"300 K": [762, 564, 367, 178], "600 K": [820, 622, 423, 223], "900 K": [843, 644, 446, 246]}, "second": {"300 K": [714, 516, 319, 135], "600 K": [785, 587, 389, 194], "900 K": [821, 622, 424, 227]}, "third": {"300 K": [723, 525, 327, 138], "600 K": [799, 601, 403, 209], "900 K": [847, 649, 451, 256]}}, "conductivity_over_relaxation_time_1e18_per_ohm_m_s": {"300 K": [0.0072, 0.072, 0.72, 7.1], "600 K": [0.006, 0.06, 0.59, 5.7], "900 K": [0.0049, 0.049, 0.49, 4.7]}, "conductivity_over_relaxation_time_by_axis_1e18_per_ohm_m_s": {"best conducting": {"300 K": [0.01, 0.1, 1.0, 12], "600 K": [0.01, 0.1, 1.0, 9.9], "900 K": [0.0087, 0.087, 0.87, 8.4]}, "second": {"300 K": [0.0075, 0.075, 0.74, 6.4], "600 K": [0.0051, 0.051, 0.5, 4.6], "900 K": [0.0039, 0.039, 0.38, 3.6]}, "third": {"300 K": [0.0037, 0.037, 0.37, 3.4], "600 K": [0.0027, 0.027, 0.27, 2.5], "900 K": [0.0023, 0.023, 0.22, 2.1]}}, "fermi_level_below_the_valence_band_top_eV": {"300 K": [-0.16, -0.1, -0.03, 0.04], "600 K": [-0.37, -0.25, -0.13, 0.0], "900 K": [-0.6, -0.43, -0.25, -0.06]}, "conductivity_mass_in_electron_masses": {"300 K": [3.9, 3.9, 3.9, 3.9], "600 K": [4.7, 4.7, 4.7, 5.0], "900 K": [5.7, 5.7, 5.7, 6.0]}, "seebeck_mass_in_electron_masses": {"300 K": [6.7, 6.7, 6.7, 6.6], "600 K": [5.7, 5.7, 5.6, 5.4], "900 K": [4.8, 4.8, 4.8, 4.6]}, "highest_power_factor_over_relaxation_time_1e10_W_per_m_K2_s": {"300 K": 18, "600 K": 26, "900 K": 28}, "doping_at_that_power_factor_per_cm3": {"300 K": 1e+21, "600 K": 1e+21, "900 K": 1e+21}, "seebeck_coefficient_at_that_power_factor_microvolt_per_K": {"300 K": 159, "600 K": 213, "900 K": 242}, "gap_of_these_bands_eV": 3.48}, "structure": {"cell": {"a": 6.001, "b": 6.244, "c": 6.498, "alpha": 71.31, "beta": 62.51, "gamma": 76.06}, "sites": [["Ga", "2i", 0.0764, 0.3186, 0.1892], ["Ga", "2i", 0.1054, 0.1787, 0.7049], ["Ga", "2i", 0.401, 0.8149, 0.2957], ["Al", "2i", 0.4206, 0.6808, 0.8207], ["O", "2i", 0.0618, 0.6551, 0.0613], ["O", "2i", 0.1294, 0.9929, 0.248], ["O", "2i", 0.2335, 0.3286, 0.3884], ["O", "2i", 0.2851, 0.6709, 0.6145], ["O", "2i", 0.3706, 0.998, 0.7633], ["O", "2i", 0.4497, 0.352, 0.9365]], "relaxed_in": "r²SCAN", "starting_structure": "an ordered model of a disordered alloy, made by putting other elements into a structure from the Materials Project or the Crystallography Open Database and relaxing it with the learned potential PET-OMat"}, "ground_state": {"method": "r²SCAN", "program": "dft", "energy_above_hull_meV_per_atom": 3, "magnetic_order": "none"}, "notes_on_the_results": {"notes": ["The bands have a gap of 3.48 eV, against a gap of 3.48 eV without spin–orbit coupling.", "Within 0.3 eV of their top, the valence bands have maxima at the zone-boundary point k = (0, 0.5, 0.5) (one valley), at Γ (one valley, 0.05 eV lower) and at a point near k = (0.6, 0.33, 0.31) (2 valleys, 0.14 eV lower). Here k is in the reciprocal axes of the conventional cell. Valleys with a barrier of under 15 meV between them count as one.", "The highest power factor is sought among the dopings of 10¹⁷ to 10²¹ per cm³ that give the coefficient the carriers' own sign, and leave the Fermi level within 0.5 eV of the gap. At 300, 600 and 900 K it is still rising at one of those limits."], "on_the_method": {"known_error": "In our only tests with gaps over 1 eV in r²SCAN, on three oxides and TiCoSb, whose gaps reach 2.2 eV, it fell short of all 14 measured coefficients, typically by a third."}}, "run_times": {"this_property": ["r²SCAN+SOC single point with band energies, 3 runs (20 atoms, 48 k-points): from 24 s (bands at 71 k-points) to 58 s (bands at 230 k-points) on 16 vCPUs (AMD EPYC), summing to 2.0 min.", "BoltzTraP2, band interpolation and Boltzmann transport (20 atoms, 10 bands, 367 irreducible k-points): 11 s on 4 vCPUs (AMD EPYC).", "BoltzTraP2, band interpolation and search for valleys (20 atoms, 10 bands, 367 irreducible k-points): 6 s on 4 vCPUs (AMD EPYC).", "Together these used 33 vCPU-minutes."]}}